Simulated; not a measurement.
{"formula": "TlScIn2Cl6", "space_group": "R-3", "property": "effective masses", "method": {"name": "r²SCAN+rVV10 without spin–orbit coupling or phonons, as the bare bands' conductivity masses, averaged over each edge's carriers at 300 K", "program": "The DFT code and BoltzTraP2 26.3.1", "known_error": "We have no test on bands as narrow as its holes', whose masses depend strongly on the functional, and whose real carriers often hop as small polarons, while in our tests the electrons' masses of 12 semiconductors were 8% off HSE06's."}, "notes": ["A carrier's mass is the harmonic mean over directions.", "The distance to the next band is the least at one k-point, among the states within 0.1 eV of the edge.", "Spin–orbit coupling on its heavy atoms can change the masses markedly.", "Coordinates of k are in the reciprocal axes of the conventional cell.", "The remaining notes are on the crystal's structure and ground state.", "The gap of a halide in r²SCAN+rVV10 is typically 25 to 35% too narrow, by our tests.", "With spin–orbit coupling a gap in r²SCAN+rVV10 is usually too narrow, so it needn't be nearer the real one than the gap without."], "structure": {"cell": {"a": 8.076, "c": 15.529}, "sites": [["Tl", "3a", 0, 0, 0], ["Sc", "3b", 0, 0, 0.5], ["In", "6c", 0, 0, 0.2577], ["Cl", "18f", 0.0326, 0.2625, 0.5944]], "relaxed_in": "r²SCAN+rVV10", "starting_structure": "a calculated one from the Alexandria database"}, "values": {"electron_mass_mₑ": 1.5, "electron_masses_by_direction_mₑ": {"in the ab plane": 2.1, "along c": 0.97}, "electron_density_of_states_mass_mₑ": 1.6, "effective_density_of_conduction_states_at_300_K_per_cm3": 4.9e+19, "conduction_bottom_at": "zone-boundary point k = (0, 0, 1.5)", "distance_to_the_next_conduction_band_eV": 0.21, "hole_mass_mₑ": 3.4, "hole_masses_by_direction_mₑ": {"in the ab plane": 3.5, "along c": 3.2}, "hole_density_of_states_mass_mₑ": 5.0, "effective_density_of_valence_states_at_300_K_per_cm3": 2.8e+20, "valence_top_at": "near k = (0, 0, 0.86)", "distance_to_the_next_valence_band_eV": 0.02}, "ground_state": {"method": "r²SCAN+rVV10", "program": "dft", "energy_above_hull_meV_per_atom": 24, "magnetic_order": "none"}, "notes_on_the_results": {"notes": ["The remaining notes are on the crystal's structure and ground state.", "The crystal's relaxation began in space group R3 with 10 atoms in the primitive cell, and ended within 0.03 Å of the higher symmetry of space group R-3."]}, "run_times": {"this_property": ["r²SCAN+rVV10 single point with band energies, 2 runs (10 atoms, 50 k-points): 13 s (bands at 1 k-point) and 32 s (bands at 32 k-points) on 4 vCPUs (Intel Xeon).", "r²SCAN+rVV10 single point with band energies, 4 runs (10 atoms, 50 k-points): from 17 s to 45 s (both of those: bands at 320 k-points) on 16 vCPUs (Intel Xeon), summing to 1.9 min.", "BoltzTraP2, band interpolation and Boltzmann transport (10 atoms, 5 bands, 384 irreducible k-points): 6 s on 4 vCPUs (AMD EPYC).", "Together these used 35 vCPU-minutes."]}}